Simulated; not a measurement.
{"material": "amorphous Si₅₀Al₃₇Ca₁₃ oxide", "family": "silicate glasses and oxynitrides", "design": {"base": "Si", "second": "Al", "second_percent": 37, "third": "Ca", "third_percent": 13, "fourth": null, "fourth_percent": 0, "nitrogen": 0}, "nominal_atomic_percent": {"Al": 13.78, "Ca": 4.84, "O": 62.76, "Si": 18.62}, "method": "One cell of this glass, which learned potentials quenched from the melt and DFT then relaxed. One cell's values scatter about the glass's. Springs kept the hot anions from pairing. So fast a quench leaves more disorder than a real glass has, and the composition may really crystallise or unmix. VASP then calculated the cells in r²SCAN+rVV10 at one k-point, without spin. A cell counts as relaxed if no force is over 0.15 eV/Å. A learned potential proposes how the ions follow a strain or a field, and directions in which it slides are pinned. That can leave one cell's modulus a fifth too high. The moduli are Voigt's averages, an upper bound. Neighbours are counted within 1.32 times the cation's usual distance to its three nearest anions, and their means are over the cations. The mean bond length averages each kind of bond's median. The formation energy is from the elements' crystals and molecules, whose runs had their own cutoff and k-meshes, with no correction. The electrons' responses are plain r²SCAN's. The spectrum is of independent electrons on a finer mesh, with the empty bands raised by HSE06's shift. Tauc's line is fitted where α is 30,000 to 200,000 per cm, and no gap is given where it ends well below the cells' lowest transitions. The index is at 633 nm, from ε∞ in a finite field, with that spectrum's dispersion.", "check_against_measurements": {"summary": "Against measurements on dense films and bulk glasses of oxides and oxynitrides, this method's mean error, and its root-mean-square error in a change, were: density 1% low and 5% (45 cases); Young's modulus 18% low and 21% (29 cases); index 1% high and 3% (34 cases); dielectric constant κ 3% low and 37% (76 cases); Tauc gap 13% low and 23% (31 cases, and 1 with no value). Over amorphous materials of all sorts, they were 1% high and 2% for 50 bond lengths, and 1% high and 13% for 53 coordination numbers. No formation energy or thermal conductivity was compared.", "properties": {"density": {"bar": "met", "least_change_taken_as_resolved": "12%"}, "Young's modulus": {"bar": "missed, with an error in a change of 21% (23% among films), against a bar of 11% and 64% for predicting no change", "least_change_taken_as_resolved": "26%"}, "refractive index": {"bar": "missed, with an error in a change of 4.1% among films, against a bar of 3.5% and 19% for predicting no change", "least_change_taken_as_resolved": "7%"}, "dielectric constant κ": {"bar": "missed, with an error in a change of 37% (45% among films), against a bar of 15% and 90% for predicting no change", "least_change_taken_as_resolved": "45%"}, "Tauc gap": {"bar": "missed, with an error in a change of 23%, against a bar of 9% and 39% for predicting no change", "least_change_taken_as_resolved": "26%"}, "mean bond length": {"bar": "missed, with an error in a change of 2.7% among films, against a bar of 2% and 22% for predicting no change", "least_change_taken_as_resolved": "4%"}, "mean coordination number": {"bar": "missed, with an error in a change of 13% (15% among films), against a bar of 10% and 69% for predicting no change", "least_change_taken_as_resolved": "17%"}}}, "atoms_in_the_cell": {"Al": 14, "Ca": 5, "O": 64, "Si": 19}, "density_g_per_cm3": 2.707, "youngs_modulus_gpa": 94.059, "mean_coordination": 4.447, "mean_bond_length_angstrom": 1.838, "formation_energy_ev_per_atom": -3.113, "static_dielectric_constant": 6.669, "refractive_index": 1.586, "tauc_gap_ev": 6.491, "bulk_modulus_gpa": 59.395, "shear_modulus_gpa": 38.048, "electronic_dielectric_constant": 2.482, "hse06_gap_between_levels_at_gamma_ev": 5.65, "failures": [], "structure_from_the_learned_potential": {"cubic_cell_side_angstrom": 10.945, "positions_angstrom": {"Al": [[9.956, 4.156, 9.826], [8.906, 1.357, 1.95], [1.282, 8.455, 0.826], [10.709, 10.636, 2.593], [1.26, 9.736, 5.45], [3.247, 5.537, 8.033], [6.492, 8.526, 4.068], [1.214, 2.129, 1.402], [0.769, 3.817, 4.261], [7.936, 5.479, 0.939], [9.925, 7.996, 6.666], [5.266, 5.724, 10.725], [4.581, 6.047, 5.019], [8.88, 7.133, 2.863]], "Ca": [[8.592, 10.603, 5.339], [9.336, 9.184, 10.535], [0.848, 5.303, 1.332], [3.168, 2.213, 6.881], [9.135, 3.102, 6.49]], "O": [[2.441, 0.941, 1.795], [9.908, 2.456, 10.001], [1.443, 5.429, 4.284], [5.976, 7.358, 5.469], [6.221, 8.19, 8.135], [1.948, 6.909, 8.309], [0.011, 1.817, 7.765], [0.823, 0.689, 10.078], [5.568, 0.07, 10.358], [3.756, 5.586, 6.441], [8.201, 8.28, 6.61], [5.991, 1.956, 3.727], [2.468, 8.769, 6.349], [1.776, 3.216, 0.104], [3.854, 0.522, 4.018], [9.96, 4.073, 4.477], [1.411, 8.073, 4.185], [10.511, 6.717, 5.656], [1.035, 3.374, 2.618], [7.794, 0.854, 0.713], [5.314, 2.741, 6.06], [6.55, 3.451, 8.2], [3.863, 7.089, 3.883], [7.511, 3.748, 4.825], [10.248, 7.49, 8.336], [2.133, 7.243, 1.795], [9.075, 0.019, 3.122], [8.24, 7.313, 1.135], [3.148, 9.391, 2.725], [8.918, 4.471, 8.421], [9.484, 10.831, 9.115], [5.878, 8.22, 2.496], [5.581, 0.077, 2.012], [7.108, 9.319, 0.521], [7.567, 1.445, 6.729], [7.055, 5.879, 7.348], [10.848, 9.306, 1.481], [8.478, 2.934, 2.473], [6.222, 10.255, 4.476], [2.987, 3.92, 8.689], [1.678, 0.397, 6.251], [5.414, 7.683, 10.702], [4.587, 6.229, 9.006], [3.161, 0.401, 9.138], [5.143, 1.304, 8.069], [3.794, 8.709, 8.682], [1.348, 9.499, 8.626], [8.201, 8.255, 3.937], [1.2, 10.667, 3.766], [9.466, 4.888, 0.381], [3.822, 4.838, 0.122], [10.569, 9.447, 5.956], [0.489, 7.385, 10.621], [10.667, 1.199, 1.605], [5.128, 4.588, 4.211], [10.552, 6.699, 2.949], [6.932, 5.243, 10.043], [0.412, 5.129, 9.365], [2.334, 9.59, 0.061], [6.224, 6.036, 1.239], [1.272, 2.869, 5.694], [8.236, 5.422, 2.824], [4.282, 2.387, 10.376], [10.102, 1.344, 5.378]], "Si": [[2.683, 10.914, 3.016], [8.611, 4.029, 3.603], [3.162, 3.577, 10.314], [5.027, 7.811, 9.114], [5.446, 0.432, 3.583], [2.396, 8.523, 7.89], [1.925, 10.514, 9.788], [0.436, 6.71, 9.156], [0.465, 6.692, 4.347], [6.546, 7.812, 1.116], [10.421, 1.151, 9.226], [4.577, 1.026, 9.579], [2.738, 7.885, 3.158], [6.28, 2.149, 7.277], [6.894, 7.417, 6.861], [7.357, 4.805, 8.529], [5.937, 3.299, 4.628], [0.487, 1.482, 6.209], [6.534, 10.837, 0.715]]}}, "structure_relaxed_by_dft": {"cubic_cell_side_angstrom": 10.942, "positions_angstrom": {"Al": [[9.96, 4.149, 9.815], [8.904, 1.363, 1.94], [1.288, 8.445, 0.823], [10.699, 10.627, 2.58], [1.261, 9.726, 5.429], [3.25, 5.534, 8.036], [6.486, 8.525, 4.072], [1.211, 2.132, 1.404], [0.768, 3.816, 4.273], [7.938, 5.484, 0.928], [9.923, 8.006, 6.671], [5.263, 5.734, 10.73], [4.588, 6.05, 5.02], [8.885, 7.136, 2.86]], "Ca": [[8.586, 10.602, 5.324], [9.349, 9.117, 10.517], [0.842, 5.3, 1.347], [3.166, 2.173, 6.878], [9.135, 3.096, 6.489]], "O": [[2.444, 0.95, 1.784], [9.897, 2.452, 10.004], [1.455, 5.424, 4.291], [5.974, 7.359, 5.467], [6.219, 8.184, 8.133], [1.947, 6.914, 8.301], [10.939, 1.782, 7.767], [0.816, 0.687, 10.081], [5.555, 0.05, 10.353], [3.772, 5.608, 6.45], [8.2, 8.275, 6.609], [5.992, 1.959, 3.719], [2.475, 8.778, 6.337], [1.769, 3.216, 0.104], [3.848, 0.533, 4.017], [9.96, 4.09, 4.491], [1.415, 8.077, 4.183], [10.531, 6.725, 5.678], [1.024, 3.368, 2.628], [7.759, 0.902, 0.718], [5.309, 2.735, 6.054], [6.528, 3.456, 8.199], [3.872, 7.099, 3.891], [7.508, 3.75, 4.829], [10.24, 7.496, 8.344], [2.141, 7.237, 1.794], [9.062, 0.014, 3.102], [8.248, 7.317, 1.135], [3.154, 9.393, 2.726], [8.911, 4.459, 8.419], [9.465, 10.807, 9.148], [5.869, 8.23, 2.499], [5.569, 0.073, 2.011], [7.126, 9.327, 0.533], [7.571, 1.452, 6.725], [7.049, 5.873, 7.341], [10.848, 9.29, 1.476], [8.497, 2.938, 2.484], [6.211, 10.251, 4.483], [2.997, 3.918, 8.693], [1.678, 0.388, 6.232], [5.429, 7.696, 10.7], [4.575, 6.239, 9.019], [3.15, 0.404, 9.123], [5.143, 1.297, 8.068], [3.79, 8.718, 8.68], [1.342, 9.5, 8.617], [8.195, 8.251, 3.934], [1.194, 10.662, 3.749], [9.475, 4.913, 0.363], [3.826, 4.836, 0.134], [10.566, 9.449, 5.945], [0.51, 7.365, 10.614], [10.663, 1.196, 1.6], [5.128, 4.594, 4.202], [10.555, 6.695, 2.961], [6.927, 5.249, 10.04], [0.415, 5.115, 9.325], [2.336, 9.582, 0.057], [6.23, 6.046, 1.242], [1.265, 2.864, 5.704], [8.24, 5.429, 2.823], [4.281, 2.376, 10.382], [10.093, 1.346, 5.366]], "Si": [[2.682, 10.917, 3.007], [8.613, 4.039, 3.611], [3.163, 3.575, 10.318], [5.023, 7.823, 9.119], [5.442, 0.433, 3.582], [2.396, 8.527, 7.879], [1.918, 10.51, 9.783], [0.443, 6.701, 9.142], [0.476, 6.69, 4.357], [6.551, 7.821, 1.125], [10.402, 1.136, 9.237], [4.571, 1.017, 9.576], [2.746, 7.885, 3.157], [6.276, 2.149, 7.275], [6.891, 7.414, 6.858], [7.35, 4.801, 8.526], [5.932, 3.299, 4.624], [0.479, 1.469, 6.209], [6.529, 10.841, 0.714]]}}, "run_times": ["melt and quench on the learned potential PET-MAD-S 1.6 (with VASP's single points, to correct its pressure), 6 runs (102 atoms): 2,976 to 5,882 s each on 4 vCPUs (AMD EPYC, Intel Xeon).", "r²SCAN+rVV10 relaxation in VASP, 6 runs (102 atoms): 381 to 590 s each on 16 vCPUs (AMD EPYC).", "r²SCAN response to a field in VASP, 4 runs (102 atoms): 789 to 1,670 s each on 16 vCPUs (AMD EPYC, Intel Xeon).", "r²SCAN+rVV10 force constants in VASP, 4 runs (102 atoms): 416 to 805 s each on 16 vCPUs (AMD EPYC, Intel Xeon).", "r²SCAN+rVV10 elastic constants in VASP, 6 runs (102 atoms): 667 to 1,109 s each on 16 vCPUs (AMD EPYC, Intel Xeon).", "HSE06 levels in VASP, 4 runs (102 atoms): 122 to 230 s each on 16 vCPUs (AMD EPYC, Intel Xeon).", "r²SCAN optical spectrum in VASP, 4 runs (102 atoms): 314 to 631 s each on 16 vCPUs (AMD EPYC, Intel Xeon).", "r²SCAN response to a field in VASP (again, by damped steps, as the Born charges had missed their sum rule) (102 atoms): 2,057 s on 16 vCPUs (AMD EPYC)."]}